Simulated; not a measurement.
{"formula": "BaCrO3", "space_group": "P6_3/mmc", "property": "Bader charges", "method": {"name": "r²SCAN+U (U = 1 eV on Cr), with Bader's analysis of the density", "program": "our DFT code", "known_error": "In our tests on over 100 crystals, our DFT code's and VASP's mean charges of an element differed by 0.01 e in the median, and by about 0.3 e at most, in perchlorates, where our DFT code's match a calculation with all the electrons."}, "notes": ["Sites are numbered by element in the order of the structure's list, and are given only where an element's atoms differ by 0.05 e or more.", "A Bader charge is not an oxidation state: in a salt it's usually smaller, and in an alloy it also counts how the atoms share the space.", "Our own script averages the atoms' charges, and gives any maximum of the density on a bond between two like atoms of a non-metal or metalloid to those atoms.", "Electrons between the atoms, as in an electride, count as an atom's unless the density has a maximum there.", "The remaining notes are on the crystal's structure and ground state.", "r²SCAN+U can choose the wrong magnetic order, or give one to a crystal that really has none."], "caution": "The crystal's structure or ground state is in some doubt; see the notes after the results.", "values": {"mean_charges_e": {"Ba": 1.6, "Cr": 2.02, "O": -1.21}, "charges_of_unlike_sites_e": {"Cr1": 1.89, "Cr2": 2.08}, "mean_basin_volumes_Å3": {"Ba": 20.6, "Cr": 6.9, "O": 11.8}}, "structure": {"cell": {"a": 5.641, "c": 13.68}, "sites": [["Ba", "2b", 0, 0, 0.25], ["Ba", "4f", "1/3", "2/3", 0.0931], ["Cr", "2a", 0, 0, 0], ["Cr", "4f", "1/3", "2/3", 0.6534], ["O", "6h", 0.5213, 0.0426, 0.25], ["O", "12k", 0.1709, 0.3418, 0.5822]], "relaxed_in": "r²SCAN+U (U = 1 eV on Cr)", "starting_structure": "a calculated one from the Materials Project"}, "ground_state": {"method": "r²SCAN+U", "program": "our DFT code", "energy_above_hull_meV_per_atom": 65, "magnetic_order": "ferrimagnetic", "kind_of_order_is_decided_in_this_method": false}, "notes_on_the_results": {"notes": ["The remaining notes are on the crystal's structure and ground state.", "The Cr ions lie on a symmetry axis and, by a rough count from the net moment, may have their d level partly filled, and no run started from a Jahn–Teller distortion that alternates from ion to ion. So r²SCAN+U could have missed a gap that needs such a distortion, or an order of the orbitals or charges.", "The crystal comes out as a metal with its U, which suits insulators: a U favours moments, and an order of charges or orbitals that would open a gap can be missed."]}, "run_times": {"this_property": ["Our DFT code, r²SCAN+U single point with Bader charges (30 atoms, 324 k-points, spin-polarised): 61 s on 16 vCPUs (AMD EPYC)."]}}